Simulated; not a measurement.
{"material": "amorphous As₄₂Se₃₅Te₂₃", "family": "infrared chalcogenide glasses", "design": {"base": "As", "second": "Se", "second_percent": 35, "third": "Te", "third_percent": 23, "fourth": null, "fourth_percent": 0}, "nominal_atomic_percent": {"As": 42.0, "Se": 35.0, "Te": 23.0}, "method": "One cell of this glass, which learned potentials quenched from the melt and DFT then relaxed. One cell's values scatter about the glass's. The melts were cooled under a load, which was chosen to bring six trial glasses near their measured densities. So fast a quench leaves more disorder than a real glass has, and the composition may really crystallise or unmix. VASP then calculated the cells in r²SCAN+rVV10 at one k-point, without spin. A cell counts as relaxed if no force is over 0.15 eV/Å. A learned potential proposes how the ions follow a strain or a field, and directions in which it slides are pinned. That can leave one cell's modulus a fifth too high. The moduli are Voigt's averages, an upper bound. Neighbours are counted within 0.4 Å of the sum of their covalent radii but not across four-membered rings, and their means are over the atoms. The mean bond length averages each kind of bond's median. The formation energy is from the elements' crystals and molecules, whose runs had their own cutoff and k-meshes, with no correction. The electrons' responses are plain r²SCAN's. The spectrum is of independent electrons on a finer mesh, with the empty bands raised by HSE06's shift. Tauc's line is fitted where α is 100,000 to 400,000 per cm. The index is at 1550 nm, from that spectrum alone. The index leaves out the defects' absorption, below the Tauc gap or under 0.25 eV in r²SCAN. A nearly gapless cell's index can be a fifth from the others'.", "check_against_measurements": {"summary": "Against measurements on chalcogenide films and glasses, this method's mean error, and its root-mean-square error in a change, were: density 3% low and 4% (32 cases, and 1 with no value); Young's modulus 14% low and 20% (32 cases); index 7% high and 11% (18 cases); dielectric constant κ 4% high and 24% (8 cases, and 2 with no value); Tauc gap 22% low and 29% (27 cases). Over amorphous materials of all sorts, they were 1% high and 2% for 50 bond lengths, and 1% high and 13% for 53 coordination numbers. Between like materials the Tauc gap did no better than predicting no change. There were too few cases to judge dielectric constant κ. No formation energy or thermal conductivity was compared.", "properties": {"density": {"bar": "met", "least_change_taken_as_resolved": "10%"}, "Young's modulus": {"bar": "missed, with an error in a change of 20%, against a bar of 13% and 44% for predicting no change", "least_change_taken_as_resolved": "22%"}, "refractive index": {"bar": "missed, with an error in a change of 11%, against a bar of 3.5% and 22% for predicting no change", "least_change_taken_as_resolved": "13%"}, "mean bond length": {"bar": "missed, with an error in a change of 2.7% among films, against a bar of 2% and 22% for predicting no change", "least_change_taken_as_resolved": "4%"}, "mean coordination number": {"bar": "missed, with an error in a change of 13% (15% among films), against a bar of 10% and 69% for predicting no change", "least_change_taken_as_resolved": "17%"}}, "failed": {"Tauc gap, between like materials": "an error in a change of 29%, against a bar of 9% and 24% for predicting no change"}}, "atoms_in_the_cell": {"As": 42, "Se": 35, "Te": 23}, "density_g_per_cm3": 4.826, "youngs_modulus_gpa": 17.834, "mean_coordination": 2.52, "mean_bond_length_angstrom": 2.529, "formation_energy_ev_per_atom": 0.034, "bulk_modulus_gpa": 14.097, "shear_modulus_gpa": 6.917, "failures": [], "structure_from_the_learned_potential": {"cubic_cell_side_angstrom": 14.472, "positions_angstrom": {"As": [[10.137, 1.59, 7.312], [9.395, 5.513, 7.244], [13.586, 10.068, 8.118], [2.504, 7.829, 0.088], [8.544, 13.195, 2.774], [7.765, 4.704, 10.374], [13.797, 14.457, 12.481], [6.093, 4.714, 3.407], [1.636, 11.377, 13.423], [4.676, 10.529, 13.852], [8.148, 10.65, 5.442], [1.081, 10.527, 4.956], [8.892, 9.547, 10.646], [14.438, 13.876, 3.963], [2.872, 14.015, 11.145], [11.804, 13.094, 9.962], [6.088, 10.044, 1.396], [11.841, 13.053, 7.402], [7.43, 4.079, 6.642], [0.039, 5.104, 13.441], [1.334, 12.812, 2.145], [10.655, 0.771, 10.482], [8.631, 7.704, 3.288], [0.948, 8.994, 13.013], [3.809, 5.234, 9.072], [10.884, 8.288, 9.739], [5.914, 7.694, 5.061], [5.333, 2.522, 11.376], [5.042, 1.757, 5.174], [4.644, 1.8, 13.668], [4.758, 7.059, 7.589], [13.928, 5.84, 4.45], [12.839, 2.444, 3.473], [8.074, 11.604, 13.469], [0.058, 3.132, 0.517], [11.899, 14.262, 1.577], [2.812, 0.886, 4.522], [6.328, 14.132, 8.166], [12.683, 8.976, 3.755], [2.551, 7.515, 6.459], [12.171, 7.267, 5.501], [7.694, 2.139, 12.11]], "Se": [[5.856, 10.048, 4.868], [0.609, 12.685, 5.919], [11.53, 10.683, 7.029], [9.104, 8.441, 5.566], [6.087, 2.303, 3.065], [12.333, 12.792, 3.459], [10.537, 4.199, 8.77], [8.113, 9.566, 0.268], [9.301, 11.0, 3.365], [9.643, 13.692, 6.714], [4.752, 14.041, 12.667], [1.047, 1.45, 13.45], [8.639, 2.257, 5.596], [2.981, 4.321, 7.032], [0.094, 7.647, 2.982], [10.02, 11.026, 12.152], [6.757, 3.06, 8.683], [13.736, 7.814, 7.248], [4.373, 8.288, 13.104], [12.261, 4.743, 3.053], [5.72, 4.886, 11.72], [12.787, 9.621, 10.358], [9.872, 13.297, 0.732], [13.561, 9.309, 0.028], [6.944, 1.639, 14.354], [2.698, 11.208, 3.292], [6.172, 10.989, 12.059], [8.632, 10.883, 8.646], [2.387, 5.685, 13.427], [10.757, 1.716, 2.54], [11.687, 1.08, 12.717], [4.663, 8.553, 9.412], [14.285, 5.702, 9.862], [3.718, 7.387, 4.241], [2.389, 11.646, 11.147]], "Te": [[1.443, 2.469, 7.855], [13.398, 3.826, 7.851], [13.439, 11.776, 13.559], [12.569, 1.67, 6.103], [2.716, 10.079, 6.953], [8.452, 6.711, 12.439], [7.745, 6.872, 8.82], [1.57, 3.216, 4.329], [6.148, 12.665, 1.779], [3.707, 13.997, 8.55], [0.429, 3.656, 11.326], [8.746, 5.094, 3.72], [2.11, 7.197, 9.713], [2.111, 4.165, 1.807], [11.027, 7.81, 2.069], [8.71, 5.407, 0.477], [3.014, 0.345, 1.999], [14.062, 14.46, 9.832], [8.308, 14.249, 11.168], [5.953, 5.553, 0.918], [6.119, 11.545, 8.571], [5.805, 13.736, 5.576], [11.154, 6.832, 11.913]]}}, "structure_relaxed_by_dft": {"cubic_cell_side_angstrom": 14.492, "positions_angstrom": {"As": [[10.154, 1.531, 7.32], [9.535, 5.491, 7.343], [13.526, 10.134, 8.129], [2.496, 7.928, 0.257], [8.719, 13.11, 2.859], [7.901, 5.015, 10.404], [13.912, 0.022, 12.473], [6.163, 4.385, 3.284], [1.606, 11.591, 13.59], [4.756, 10.596, 14.074], [7.956, 10.427, 5.439], [1.112, 10.304, 5.064], [8.833, 9.711, 10.57], [0.009, 13.738, 4.122], [2.955, 14.139, 11.23], [11.9, 13.327, 9.813], [6.47, 10.076, 1.356], [11.914, 13.09, 7.241], [7.521, 4.232, 6.458], [14.319, 5.269, 13.579], [1.264, 12.533, 2.278], [11.01, 1.122, 10.336], [8.658, 7.576, 3.244], [0.945, 9.181, 13.251], [4.314, 4.71, 8.792], [10.872, 8.381, 9.886], [5.714, 7.269, 5.11], [5.577, 2.847, 11.5], [5.119, 1.564, 4.976], [4.902, 1.905, 13.714], [4.74, 6.95, 7.67], [13.976, 5.776, 4.466], [12.795, 2.293, 3.474], [7.975, 11.911, 13.252], [14.378, 3.123, 0.437], [11.997, 14.188, 1.682], [2.845, 0.734, 4.396], [6.14, 14.112, 8.153], [12.754, 8.913, 3.66], [2.325, 7.218, 7.041], [12.191, 7.251, 5.451], [7.961, 2.584, 12.197]], "Se": [[5.742, 9.664, 4.831], [0.638, 12.508, 6.033], [11.461, 10.718, 7.024], [9.131, 8.301, 5.538], [6.243, 1.961, 2.862], [12.357, 12.717, 3.579], [10.298, 4.314, 9.208], [8.419, 9.912, 0.019], [9.294, 10.859, 3.454], [9.653, 13.731, 6.726], [4.996, 14.221, 12.539], [1.072, 1.634, 13.364], [8.504, 2.164, 5.712], [3.127, 4.062, 6.773], [0.078, 7.514, 2.87], [9.82, 11.558, 11.724], [6.41, 3.389, 8.42], [13.679, 7.861, 7.282], [4.367, 8.366, 13.275], [12.291, 4.622, 3.118], [5.606, 5.283, 11.596], [12.77, 9.787, 10.398], [10.087, 13.041, 0.835], [13.613, 9.526, 0.305], [7.204, 1.573, 14.307], [2.746, 11.07, 3.455], [6.016, 11.052, 12.082], [8.461, 10.734, 8.423], [2.181, 5.892, 13.421], [10.704, 1.588, 2.539], [11.725, 0.928, 12.713], [4.705, 8.303, 9.629], [14.063, 5.938, 9.919], [3.611, 6.894, 4.348], [2.356, 11.789, 11.306]], "Te": [[1.397, 2.641, 8.01], [13.498, 4.109, 7.91], [13.419, 11.924, 13.613], [12.592, 1.82, 6.137], [2.685, 9.84, 7.091], [8.295, 6.804, 12.444], [7.818, 7.026, 8.658], [1.542, 3.044, 4.181], [6.318, 12.699, 1.872], [3.521, 13.986, 8.597], [0.107, 3.891, 11.415], [8.798, 4.91, 3.523], [2.186, 7.084, 9.765], [1.998, 4.063, 1.69], [10.989, 7.766, 2.003], [8.738, 5.426, 0.441], [2.923, 0.061, 1.9], [14.231, 0.048, 9.8], [8.499, 0.469, 10.767], [5.971, 5.452, 0.891], [6.0, 11.526, 8.632], [5.742, 13.574, 5.585], [11.045, 7.352, 12.3]]}}, "run_times": ["melt and quench on a learned NEP in LAMMPS, and an anneal on PET-MAD-S 1.6, 6 runs (100 atoms): 1,025 to 1,123 s each on 4 vCPUs (AMD EPYC).", "r²SCAN+rVV10 relaxation in VASP, 6 runs (100 atoms): 778 to 1,362 s each on 16 vCPUs (AMD EPYC, Intel Xeon).", "r²SCAN response to a field in VASP, 4 runs (100 atoms): 1,414 to 2,799 s each on 16 vCPUs (AMD EPYC, Intel Xeon).", "r²SCAN+rVV10 force constants in VASP, 4 runs (100 atoms): 413 to 706 s each on 16 vCPUs (AMD EPYC, Intel Xeon).", "r²SCAN+rVV10 elastic constants in VASP, 6 runs (100 atoms): 621 to 1,437 s each on 16 vCPUs (AMD EPYC, Intel Xeon).", "HSE06 levels in VASP, 4 runs (100 atoms): 167 to 262 s each on 16 vCPUs (AMD EPYC, Intel Xeon).", "r²SCAN optical spectrum in VASP, 4 runs (100 atoms): 364 to 536 s each on 16 vCPUs (Intel Xeon)."]}